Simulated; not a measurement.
{"formula": "BaGa2Si2O8", "space_group": "C2/c", "property": "point defect", "of": {"defect": "Ga on Si's site", "site": ["Si", "8f", 0.1444, 0.0706, 0.9046]}, "method": {"name": "HSE06 supercell at one k-point, with the atoms held where r²SCAN left them after a search in PBEsol, and corrected for its size", "program": "VASP 6.6.1, with our DFT code for the band gap and the permittivities, and pydefect 0.10.1 for the correction", "known_error": "This sort of defect wasn't checked systematically, but donors' levels deeper than 0.1 eV were 0.3 eV from measured ones on average, and anion vacancies' 0.5 eV; it binds localised holes less deeply than our study in r²SCAN, by up to 2 eV in the widest gaps."}, "notes": ["Only the nearest neighbours are listed, so longer bonds may be left out.", "The remaining notes are on the crystal's structure and ground state.", "A real form can lie above another if it is made at high pressure or temperature. DFT can also misrank two forms, as r²SCAN puts rutile above anatase, and hcp Co above bcc.", "The gap in r²SCAN is typically 20 to 30% too narrow, by our tests."], "caution": "Some of these results are doubtful; see the notes after them.", "values": {"host_band_gap_eV": 6.0, "stable_charges": null, "transition_levels": [{"charges": "+2/0", "above_valence_band_eV": null, "below_conduction_band_eV": null}, {"charges": "0/-1", "above_valence_band_eV": 1.17, "below_conduction_band_eV": 4.83}]}, "structure": {"cell": {"a": 13.497, "b": 13.243, "c": 8.75, "beta": 100.86}, "sites": [["Ba", "8f", 0.1861, 0.2499, 0.2157], ["Ga", "8f", 0.0762, 0.1239, 0.534], ["Ga", "8f", 0.1301, 0.434, 0.886], ["Si", "8f", 0.0766, 0.3621, 0.5204], ["Si", "8f", 0.1444, 0.0706, 0.9046], ["O", "8f", 0.0447, 0.3676, 0.9917], ["O", "8f", 0.0604, 0.1172, 0.9967], ["O", "8f", 0.1072, 0.2496, 0.4689], ["O", "8f", 0.1159, 0.4308, 0.3894], ["O", "8f", 0.1353, 0.051, 0.3984], ["O", "8f", 0.1376, 0.3838, 0.6951], ["O", "8f", 0.1425, 0.1187, 0.7341], ["O", "8f", 0.2499, 0.1159, 0.0043]], "relaxed_in": "r²SCAN", "starting_structure": "a measured one from the Crystallography Open Database"}, "ground_state": {"method": "r²SCAN", "program": "our DFT code", "energy_above_hull_meV_per_atom": 10, "magnetic_order": "none"}, "notes_on_the_results": {"notes": ["Charges from +3 to −1 were calculated, in a supercell of 104 atoms whose images lie 12.0 Å apart. There, at one mean-value k-point, away from Γ, VASP relaxed 19 defect structures with PBEsol, and then, with r²SCAN, the best at each charge that the defect held. A relaxation stops, often at its first step in the second functional, once it is predicted to gain under 4 meV more in the first or 8 meV in the second, and that gain is counted. One that runs out of steps may have up to 50 meV left. The size correction (after Kumagai and Oba) uses a static permittivity of 6.3 to 9.7 by axis. Of two sites it is on the one that is lowest at a charge of −1, by 0.15 eV in PBEsol. Its other charges were started only there, and on another site its levels may differ.", "VASP then ran HSE06 on four of the defect's structures and on the perfect cell, with the atoms held. Those are the states that were stable in r²SCAN or might become so, and the hybrid hasn't tested any other charge. The valence-band top is the perfect cell's highest level, moved by r²SCAN's step from its k-point to the true top, and the gap of 6.0 eV is HSE06's by our DFT code.", "The study in r²SCAN has these doubts. The closed shell at a charge of +1 came out unstable beside a stable open one, from whose structure it wasn't started. So a lower form or spin of it may have been missed, and its energy and levels aren't settled. By this method a hole also traps itself in the perfect crystal, by 1.00 eV, so no more than the rest of its depth binds it to the defect. The hybrid ran only on its structures, so a level beside a charge of +1 isn't settled here either.", "As the Fermi level rises through the gap, the defect's charge seems to go from +2 to 0, then −1. (+2/0) isn't settled, and came out 1.09 eV above the valence-band top and 4.90 eV below the conduction-band bottom. It takes more than one electron at once (negative U), and there the charge +1 lies 0.14 eV higher. (0/−1) lies 1.17 eV above the valence-band top and 4.83 eV below the conduction-band bottom.", "Counting from the valence-band top, the study from r²SCAN's energies, in the same gap, has (+2/0) unsettled at 0.68 eV; (0/−1) at 1.97 eV. That study's energy at a charge of 0 isn't plain r²SCAN's, whose self-interaction tends to spread a carrier. The trapped hole's energy is taken from its orbital, as calculated in the same structure without that carrier. Not all of that study's levels are settled.", "At a charge of −1, it has 4 O at 1.81 to 1.85 Å, where Si had 4 O at 1.63 Å. At a charge of 0, with one unpaired electron and 84% of the atoms' spin on one O, it has 4 O at 1.78 to 1.90 Å, where Si had 4 O at 1.63 Å. At a charge of +2, with one unpaired electron and 96% of the atoms' spin on two O, it has 4 O at 1.80 to 1.97 Å, where Si had 4 O at 1.63 Å (of which 1 O is now 2.43 Å away), and lies 1.0 Å off the site, and 2 O atoms have moved 1.4 to 1.7 Å off their sites, and two O have formed a bond of 1.35 Å.", "At a charge of +2, HSE06 leaves a force of 1.3 eV/Å, net of any in the perfect cell, on an atom, so that state might gain up to some tenths of an eV by relaxing. With self-interaction taken out, the study in r²SCAN traps a hole 1.97 eV from the valence-band top, at a charge of 0. Methods can differ by half an eV or more on such a carrier, even on one structure.", "HSE06 often makes so wide a gap too narrow, by a few tenths of an eV or, in the widest, by over 2 eV, so levels may lie further from one edge or both than is given, and one just inside the true gap may be missed.", "The remaining notes are on the crystal's structure and ground state.", "The crystal lies 10 meV per atom above another structure of this formula, one built by analogy with a form of BaAl₂Si₂O₈, in space group P2_1/c."]}, "run_times": {"this_property": ["Our DFT code, r²SCAN single point (52 atoms, 18 k-points): 15 s on 16 vCPUs (AMD EPYC).", "Our DFT code, HSE06 single point (52 atoms, 8 k-points): 4.4 min on 32 vCPUs (AMD EPYC).", "Our DFT code, r²SCAN single point with band energies (52 atoms, 30 k-points, bands at 4 k-points): 23 s on 16 vCPUs (AMD EPYC).", "Our DFT code, r²SCAN DFPT Γ-point phonons, permittivity and Born charges with their ground state (52 atoms, 18 k-points, further k-points of its own for the field's response): 5.2 min on 16 vCPUs (Intel Xeon).", "pydefect, finite-size charge corrections, 32 runs: 2 to 4 s each on 4 vCPUs, summing to 91 s.", "Its runs, timed or not, include those on the perfect crystal, and the semilocal search for the defect's structures."]}}